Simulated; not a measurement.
{"formula": "AgSb2F12", "space_group": "P-1", "property": "vacancy", "of": {"defect": "Ag vacancy", "charge": 0}, "method": {"name": "r²SCAN+rVV10 supercell, relaxed in a fixed cell", "program": "dft", "known_error": "In 25 pure metals the vacancy's energy was 0.3 eV from the measured one on average and up to 1.1 eV off, and five vacancies other than O's in compounds with a gap were 0.2 to 1.1 eV too low; no alloy or metallic compound was checked, and of magnetic compounds only two oxides, whose O vacancies were 0.3 and 0.9 eV too high."}, "notes": ["Only the neutral defect was calculated, though in a crystal with a gap a charged one may cost less.", "The values leave out spin–orbit coupling.", "The remaining notes are on the crystal's structure and ground state.", "Without a U, the gap in r²SCAN+rVV10 of a compound with moments on an open d shell can be several times too narrow.", "r²SCAN+rVV10 can choose the wrong magnetic order, or give one to a crystal that really has none."], "caution": "The crystal's structure or ground state is in some doubt; see the notes after the results.", "values": {"formation_energy_with_its_atom_put_in_its_element_eV": null, "element_as": null, "change_of_net_moment_muB": null}, "structure": {"cell": {"a": 5.01, "b": 5.343, "c": 8.515, "alpha": 76.81, "beta": 89.74, "gamma": 68.05}, "sites": [["Ag", "1a", 0, 0, 0], ["Sb", "2i", 0.2392, 0.5262, 0.7273], ["F", "2i", 0.1507, 0.2515, 0.2742], ["F", "2i", 0.1736, 0.2762, 0.6274], ["F", "2i", 0.1991, 0.2896, 0.9352], ["F", "2i", 0.3068, 0.7428, 0.8704], ["F", "2i", 0.3091, 0.7527, 0.546], ["F", "2i", 0.3623, 0.6954, 0.2214]], "relaxed_in": "r²SCAN+rVV10", "starting_structure": "a measured one from the Crystallography Open Database"}, "ground_state": {"method": "r²SCAN+rVV10", "program": "dft", "energy_above_hull_meV_per_atom": 0, "magnetic_order": "antiferromagnetic", "kind_of_order_is_decided_in_this_method": false}, "notes_on_the_results": {"notes": ["Its energy isn't settled. It changes the moments of atoms over 5.0 Å away by up to 0.6 μB, so the supercell has left the crystal's magnetic state. In a supercell of 90 atoms that repeats every 10.7 Å, the calculation gave 4.92 eV for the vacancy, against fcc Ag (space group Fm-3m). That is after 0.02 eV was taken off, by an estimate, for electrons or holes that crowd the bands. The cell's net moment changed by 0.15 μB. A lone vacancy's energy in this crystal may be very different, so nothing here counts as a value. A learned potential (PET-OMat) gave DFT its first guess.", "The remaining notes are on the crystal's structure and ground state.", "Its volume ends 7% smaller than in the measured structure from which it began. The calculation leaves out thermal and zero-point expansion.", "The magnetic order is undecided, since the lowest states are too close to rank with confidence.", "The gap depends on the order: in r²SCAN+rVV10 and on the same k-points, another state, with a net moment of 1.0 μB per formula unit, has a gap that is 0.10 eV narrower."]}, "run_times": {"this_property": ["The learned potential PET-OMat, relaxations of a supercell with a vacancy (89 atoms, 1 defect position): 92 s on 16 vCPUs (AMD EPYC).", "r²SCAN+rVV10 relaxation in a fixed cell, 2 runs (8 k-points, spin-polarised): 78 s (90 atoms, 6 steps) and 2.2 min (89 atoms, 8 steps) on 16 vCPUs (Intel Xeon).", "r²SCAN+rVV10 single point, 5 runs (spin-polarised): from 15 s (30 atoms, 24 k-points) to 1.9 min (89 atoms, 8 k-points) on 16 vCPUs (Intel Xeon), summing to 6.1 min.", "Together these used 3.0 vCPU-hours.", "Its runs, timed or not, include those on the perfect crystal, but not any shared ones behind its element's energy."]}}